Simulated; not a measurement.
{"series": "exchange with a surface group, as the reaction changes (crystal: Si; face: (001)-2×1; cover of the other sites: H; at a surface Ge atom next to Si)", "what_changes": "the reaction", "about": "These values are gathered from the members' own records, and the series may have further members that aren't given here. A pair of members is compared in the methods that have both. The methods disagree on it if two put it in opposite orders, each by more than any stated margin, and it's otherwise too close to tell if one is within that margin. Signs are counted likewise. A percentage is null where the mean size is within the margin. Agreement between methods doesn't show that they're right.", "quantities": [{"quantity": "the barrier from the lowest earlier minimum on the surface to the saddle, in eV", "methods_and_checks": [{"for": ["Ga(CH₃)₃(g) + H* → Ga(CH₃)₂* + CH₄(g)", "GeH₃SiH₃(g) + H* → GeH₃* + SiH₄(g)", "GeH₃SiH₃(g) + H* → SiH₃* + GeH₄(g)", "SiH₃CH₃(g) + H* → SiH₂CH₃* + H₂(g)", "Si₂Cl₆(g) + H* → SiCl₃* + SiHCl₃(g)"], "about": "Plane-wave PAW DFT on slabs in VASP 6.6.1, with no zero-point terms. A learned potential proposed the structures, r²SCAN+rVV10 converged them, and any other method is a single point on those. This sort of step hasn't been checked against measurements. Where 17 of our saddles' energies from the gas were set against experiments, mostly for small molecules on silicon and metals, r²SCAN+rVV10 was off by 0.38 eV on average (70% of their mean size), and too low in 16. On the same structures the error was 0.30 eV (55%) in rev-vdW-DF2, 0.28 eV (51%) in RPBE. These checks, and any counts of repeated searches, are from calculations in our DFT code, another code. On our DFT code's structures for 81 cases, VASP's barriers and energies differed from that code's by a mean 0.016 eV in r²SCAN+rVV10 (1.4% of their mean size), by 0.009 eV or less in HSE06-D3(BJ) and RPBE (under 1%), and by 0.031 eV in rev-vdW-DF2 (3%). In the 38 quickest of 64 cases that were repeated whole, r²SCAN+rVV10's values differed by a median 0.013 eV (1%). But three of those searches ended with another path or site, and had values up to fourfold, or 1.5 eV, apart. RPBE has no dispersion term, so can put a state that dispersion binds, as it does a large adsorbed molecule, far too high. The methods' agreement is therefore also counted without it. A value “on a cluster” is a hybrid's on the slab, corrected to the named method on a cluster that is cut from it, and so isn't independent of that hybrid's."}, {"for": ["GeCl₄(g) + H* → GeCl₃* + HCl(g)"], "about": "Plane-wave PAW DFT on slabs in VASP 6.6.1, with no zero-point terms. A learned potential proposed the structures, r²SCAN+rVV10 converged them, and any other method is a single point on those. This sort of step hasn't been checked against measurements. Where 17 of our saddles' energies from the gas were set against experiments, mostly for small molecules on silicon and metals, r²SCAN+rVV10 was off by 0.38 eV on average (70% of their mean size), and too low in 16. On the same structures the error was 0.30 eV (55%) in rev-vdW-DF2, 0.28 eV (51%) in RPBE. These checks, and any counts of repeated searches, are from calculations in our DFT code, another code. On our DFT code's structures for 81 cases, VASP's barriers and energies differed from that code's by a mean 0.016 eV in r²SCAN+rVV10 (1.4% of their mean size), by 0.009 eV or less in HSE06-D3(BJ) and RPBE (under 1%), and by 0.031 eV in rev-vdW-DF2 (3%). In the 38 quickest of 64 cases that were repeated whole, r²SCAN+rVV10's values differed by a median 0.013 eV (1%). But three of those searches ended with another path or site, and had values up to fourfold, or 1.5 eV, apart. RPBE has no dispersion term, so can put a state that dispersion binds, as it does a large adsorbed molecule, far too high. The methods' agreement is therefore also counted without it."}], "members": [{"member": "Ga(CH₃)₃(g) + H* → Ga(CH₃)₂* + CH₄(g)", "r²SCAN+rVV10": 0.84, "CCSD(T) on a cluster": 1.09, "HSE06-D3(BJ)": 0.9, "rev-vdW-DF2": 0.8, "RPBE": 0.98, "ωB97M-V on a cluster": 1.14}, {"member": "GeCl₄(g) + H* → GeCl₃* + HCl(g)", "note": "No path was found."}, {"member": "GeH₃SiH₃(g) + H* → GeH₃* + SiH₄(g)", "r²SCAN+rVV10": 1.55, "CCSD(T) on a cluster": 1.66, "HSE06-D3(BJ)": 1.6, "rev-vdW-DF2": 1.42, "RPBE": 1.47, "ωB97M-V on a cluster": 1.62}, {"member": "GeH₃SiH₃(g) + H* → SiH₃* + GeH₄(g)", "r²SCAN+rVV10": 1.99, "CCSD(T) on a cluster": 2.21, "HSE06-D3(BJ)": 2.03, "rev-vdW-DF2": 1.83, "RPBE": 1.61, "ωB97M-V on a cluster": 2.14}, {"member": "SiH₃CH₃(g) + H* → SiH₂CH₃* + H₂(g)", "note": "Its own record lists a doubt.", "r²SCAN+rVV10": 2.06, "CCSD(T) on a cluster": 2.4, "HSE06-D3(BJ)": 2.05, "rev-vdW-DF2": 1.83, "RPBE": 1.94, "ωB97M-V on a cluster": 2.3}, {"member": "Si₂Cl₆(g) + H* → SiCl₃* + SiHCl₃(g)", "note": "Its own record lists a doubt.", "r²SCAN+rVV10": 2.32, "HSE06-D3(BJ)": 2.36, "rev-vdW-DF2": 2.1, "RPBE": 2.43, "ωB97M-V on a cluster": 2.77}], "agreement": {"margin": 0.03, "all methods but CCSD(T) on a cluster and RPBE and ωB97M-V on a cluster": {"on_each_member's_sign": {"agree": 5, "disagree": 0}, "on_each_pair's_order": {"agree": 9, "disagree": 0, "too_close_to_tell": 1}}, "all methods": {"on_each_member's_sign": {"agree": 5, "disagree": 0}, "on_each_pair's_order": {"agree": 9, "disagree": 0, "too_close_to_tell": 1}}, "HSE06-D3(BJ) against r²SCAN+rVV10": {"on_each_member's_sign": {"agree": 5, "disagree": 0}, "on_each_pair's_order": {"agree": 9, "disagree": 0, "too_close_to_tell": 1}, "mean_difference": 0.036, "mean_absolute_difference_as_percent_of_the_mean_size": 2.3, "mean_absolute_difference_in_changes_between_members_as_percent_of_their_mean_size": 4.3}, "rev-vdW-DF2 against r²SCAN+rVV10": {"on_each_member's_sign": {"agree": 5, "disagree": 0}, "on_each_pair's_order": {"agree": 9, "disagree": 0, "too_close_to_tell": 1}, "mean_difference": -0.156, "mean_absolute_difference_as_percent_of_the_mean_size": 8.9, "mean_absolute_difference_in_changes_between_members_as_percent_of_their_mean_size": 13.5}, "RPBE against r²SCAN+rVV10": {"on_each_member's_sign": {"agree": 5, "disagree": 0}, "on_each_pair's_order": {"agree": 10, "disagree": 0}, "mean_difference": -0.066, "mean_absolute_difference_as_percent_of_the_mean_size": 9.5, "mean_absolute_difference_in_changes_between_members_as_percent_of_their_mean_size": 36.6}, "ωB97M-V on a cluster against r²SCAN+rVV10": {"on_each_member's_sign": {"agree": 5, "disagree": 0}, "on_each_pair's_order": {"agree": 10, "disagree": 0}, "mean_difference": 0.242, "mean_absolute_difference_as_percent_of_the_mean_size": 13.8, "mean_absolute_difference_in_changes_between_members_as_percent_of_their_mean_size": 26.2}, "CCSD(T) on a cluster against r²SCAN+rVV10": {"on_each_member's_sign": {"agree": 4, "disagree": 0}, "on_each_pair's_order": {"agree": 6, "disagree": 0}, "mean_difference": 0.23, "mean_absolute_difference_as_percent_of_the_mean_size": 14.3, "mean_absolute_difference_in_changes_between_members_as_percent_of_their_mean_size": 17.6}}}, {"quantity": "the largest rise on the whole way from the reactants to the products, any desorption included, in eV", "methods_and_checks": [{"for": ["Ga(CH₃)₃(g) + H* → Ga(CH₃)₂* + CH₄(g)", "GeH₃SiH₃(g) + H* → GeH₃* + SiH₄(g)", "GeH₃SiH₃(g) + H* → SiH₃* + GeH₄(g)", "SiH₃CH₃(g) + H* → SiH₂CH₃* + H₂(g)", "Si₂Cl₆(g) + H* → SiCl₃* + SiHCl₃(g)"], "about": "Plane-wave PAW DFT on slabs in VASP 6.6.1, with no zero-point terms. A learned potential proposed the structures, r²SCAN+rVV10 converged them, and any other method is a single point on those. This sort of step hasn't been checked against measurements. Where 17 of our saddles' energies from the gas were set against experiments, mostly for small molecules on silicon and metals, r²SCAN+rVV10 was off by 0.38 eV on average (70% of their mean size), and too low in 16. On the same structures the error was 0.30 eV (55%) in rev-vdW-DF2, 0.28 eV (51%) in RPBE. These checks, and any counts of repeated searches, are from calculations in our DFT code, another code. On our DFT code's structures for 81 cases, VASP's barriers and energies differed from that code's by a mean 0.016 eV in r²SCAN+rVV10 (1.4% of their mean size), by 0.009 eV or less in HSE06-D3(BJ) and RPBE (under 1%), and by 0.031 eV in rev-vdW-DF2 (3%). In the 38 quickest of 64 cases that were repeated whole, r²SCAN+rVV10's values differed by a median 0.013 eV (1%). But three of those searches ended with another path or site, and had values up to fourfold, or 1.5 eV, apart. RPBE has no dispersion term, so can put a state that dispersion binds, as it does a large adsorbed molecule, far too high. The methods' agreement is therefore also counted without it. A value “on a cluster” is a hybrid's on the slab, corrected to the named method on a cluster that is cut from it, and so isn't independent of that hybrid's."}, {"for": ["GeCl₄(g) + H* → GeCl₃* + HCl(g)"], "about": "Plane-wave PAW DFT on slabs in VASP 6.6.1, with no zero-point terms. A learned potential proposed the structures, r²SCAN+rVV10 converged them, and any other method is a single point on those. This sort of step hasn't been checked against measurements. Where 17 of our saddles' energies from the gas were set against experiments, mostly for small molecules on silicon and metals, r²SCAN+rVV10 was off by 0.38 eV on average (70% of their mean size), and too low in 16. On the same structures the error was 0.30 eV (55%) in rev-vdW-DF2, 0.28 eV (51%) in RPBE. These checks, and any counts of repeated searches, are from calculations in our DFT code, another code. On our DFT code's structures for 81 cases, VASP's barriers and energies differed from that code's by a mean 0.016 eV in r²SCAN+rVV10 (1.4% of their mean size), by 0.009 eV or less in HSE06-D3(BJ) and RPBE (under 1%), and by 0.031 eV in rev-vdW-DF2 (3%). In the 38 quickest of 64 cases that were repeated whole, r²SCAN+rVV10's values differed by a median 0.013 eV (1%). But three of those searches ended with another path or site, and had values up to fourfold, or 1.5 eV, apart. RPBE has no dispersion term, so can put a state that dispersion binds, as it does a large adsorbed molecule, far too high. The methods' agreement is therefore also counted without it."}], "members": [{"member": "Ga(CH₃)₃(g) + H* → Ga(CH₃)₂* + CH₄(g)", "r²SCAN+rVV10": 0.84, "CCSD(T) on a cluster": 1.09, "HSE06-D3(BJ)": 0.9, "rev-vdW-DF2": 0.8, "RPBE": 1.25, "ωB97M-V on a cluster": 1.14}, {"member": "GeCl₄(g) + H* → GeCl₃* + HCl(g)", "note": "No path was found."}, {"member": "GeH₃SiH₃(g) + H* → GeH₃* + SiH₄(g)", "r²SCAN+rVV10": 1.55, "CCSD(T) on a cluster": 1.66, "HSE06-D3(BJ)": 1.6, "rev-vdW-DF2": 1.42, "RPBE": 1.85, "ωB97M-V on a cluster": 1.62}, {"member": "GeH₃SiH₃(g) + H* → SiH₃* + GeH₄(g)", "r²SCAN+rVV10": 1.99, "CCSD(T) on a cluster": 2.21, "HSE06-D3(BJ)": 2.03, "rev-vdW-DF2": 1.83, "RPBE": 1.99, "ωB97M-V on a cluster": 2.14}, {"member": "SiH₃CH₃(g) + H* → SiH₂CH₃* + H₂(g)", "note": "Its own record lists a doubt.", "r²SCAN+rVV10": 2.06, "CCSD(T) on a cluster": 2.4, "HSE06-D3(BJ)": 2.05, "rev-vdW-DF2": 1.83, "RPBE": 2.15, "ωB97M-V on a cluster": 2.3}, {"member": "Si₂Cl₆(g) + H* → SiCl₃* + SiHCl₃(g)", "note": "Its own record lists a doubt.", "r²SCAN+rVV10": 2.32, "HSE06-D3(BJ)": 2.36, "rev-vdW-DF2": 2.1, "RPBE": 3.01, "ωB97M-V on a cluster": 2.77}], "agreement": {"margin": 0.03, "all methods but CCSD(T) on a cluster and RPBE and ωB97M-V on a cluster": {"on_each_member's_sign": {"agree": 5, "disagree": 0}, "on_each_pair's_order": {"agree": 9, "disagree": 0, "too_close_to_tell": 1}}, "all methods": {"on_each_member's_sign": {"agree": 5, "disagree": 0}, "on_each_pair's_order": {"agree": 9, "disagree": 0, "too_close_to_tell": 1}}, "HSE06-D3(BJ) against r²SCAN+rVV10": {"on_each_member's_sign": {"agree": 5, "disagree": 0}, "on_each_pair's_order": {"agree": 9, "disagree": 0, "too_close_to_tell": 1}, "mean_difference": 0.036, "mean_absolute_difference_as_percent_of_the_mean_size": 2.3, "mean_absolute_difference_in_changes_between_members_as_percent_of_their_mean_size": 4.3}, "rev-vdW-DF2 against r²SCAN+rVV10": {"on_each_member's_sign": {"agree": 5, "disagree": 0}, "on_each_pair's_order": {"agree": 9, "disagree": 0, "too_close_to_tell": 1}, "mean_difference": -0.156, "mean_absolute_difference_as_percent_of_the_mean_size": 8.9, "mean_absolute_difference_in_changes_between_members_as_percent_of_their_mean_size": 13.5}, "RPBE against r²SCAN+rVV10": {"on_each_member's_sign": {"agree": 5, "disagree": 0}, "on_each_pair's_order": {"agree": 10, "disagree": 0}, "mean_difference": 0.298, "mean_absolute_difference_as_percent_of_the_mean_size": 17.0, "mean_absolute_difference_in_changes_between_members_as_percent_of_their_mean_size": 49.0}, "ωB97M-V on a cluster against r²SCAN+rVV10": {"on_each_member's_sign": {"agree": 5, "disagree": 0}, "on_each_pair's_order": {"agree": 10, "disagree": 0}, "mean_difference": 0.242, "mean_absolute_difference_as_percent_of_the_mean_size": 13.8, "mean_absolute_difference_in_changes_between_members_as_percent_of_their_mean_size": 26.2}, "CCSD(T) on a cluster against r²SCAN+rVV10": {"on_each_member's_sign": {"agree": 4, "disagree": 0}, "on_each_pair's_order": {"agree": 6, "disagree": 0}, "mean_difference": 0.23, "mean_absolute_difference_as_percent_of_the_mean_size": 14.3, "mean_absolute_difference_in_changes_between_members_as_percent_of_their_mean_size": 17.6}}}, {"quantity": "the saddle's energy from the gas, in eV", "methods_and_checks": [{"for": ["Ga(CH₃)₃(g) + H* → Ga(CH₃)₂* + CH₄(g)", "GeH₃SiH₃(g) + H* → GeH₃* + SiH₄(g)", "GeH₃SiH₃(g) + H* → SiH₃* + GeH₄(g)", "SiH₃CH₃(g) + H* → SiH₂CH₃* + H₂(g)", "Si₂Cl₆(g) + H* → SiCl₃* + SiHCl₃(g)"], "about": "Plane-wave PAW DFT on slabs in VASP 6.6.1, with no zero-point terms. A learned potential proposed the structures, r²SCAN+rVV10 converged them, and any other method is a single point on those. This sort of step hasn't been checked against measurements. Where 17 of our saddles' energies from the gas were set against experiments, mostly for small molecules on silicon and metals, r²SCAN+rVV10 was off by 0.38 eV on average (70% of their mean size), and too low in 16. On the same structures the error was 0.30 eV (55%) in rev-vdW-DF2, 0.28 eV (51%) in RPBE. These checks, and any counts of repeated searches, are from calculations in our DFT code, another code. On our DFT code's structures for 81 cases, VASP's barriers and energies differed from that code's by a mean 0.016 eV in r²SCAN+rVV10 (1.4% of their mean size), by 0.009 eV or less in HSE06-D3(BJ) and RPBE (under 1%), and by 0.031 eV in rev-vdW-DF2 (3%). In the 38 quickest of 64 cases that were repeated whole, r²SCAN+rVV10's values differed by a median 0.013 eV (1%). But three of those searches ended with another path or site, and had values up to fourfold, or 1.5 eV, apart. RPBE has no dispersion term, so can put a state that dispersion binds, as it does a large adsorbed molecule, far too high. The methods' agreement is therefore also counted without it. A value “on a cluster” is a hybrid's on the slab, corrected to the named method on a cluster that is cut from it, and so isn't independent of that hybrid's."}, {"for": ["GeCl₄(g) + H* → GeCl₃* + HCl(g)"], "about": "Plane-wave PAW DFT on slabs in VASP 6.6.1, with no zero-point terms. A learned potential proposed the structures, r²SCAN+rVV10 converged them, and any other method is a single point on those. This sort of step hasn't been checked against measurements. Where 17 of our saddles' energies from the gas were set against experiments, mostly for small molecules on silicon and metals, r²SCAN+rVV10 was off by 0.38 eV on average (70% of their mean size), and too low in 16. On the same structures the error was 0.30 eV (55%) in rev-vdW-DF2, 0.28 eV (51%) in RPBE. These checks, and any counts of repeated searches, are from calculations in our DFT code, another code. On our DFT code's structures for 81 cases, VASP's barriers and energies differed from that code's by a mean 0.016 eV in r²SCAN+rVV10 (1.4% of their mean size), by 0.009 eV or less in HSE06-D3(BJ) and RPBE (under 1%), and by 0.031 eV in rev-vdW-DF2 (3%). In the 38 quickest of 64 cases that were repeated whole, r²SCAN+rVV10's values differed by a median 0.013 eV (1%). But three of those searches ended with another path or site, and had values up to fourfold, or 1.5 eV, apart. RPBE has no dispersion term, so can put a state that dispersion binds, as it does a large adsorbed molecule, far too high. The methods' agreement is therefore also counted without it."}], "members": [{"member": "Ga(CH₃)₃(g) + H* → Ga(CH₃)₂* + CH₄(g)", "r²SCAN+rVV10": 0.37, "CCSD(T) on a cluster": 0.58, "HSE06-D3(BJ)": 0.36, "rev-vdW-DF2": 0.37, "RPBE": 1.25, "ωB97M-V on a cluster": 0.66}, {"member": "GeCl₄(g) + H* → GeCl₃* + HCl(g)", "note": "No path was found."}, {"member": "GeH₃SiH₃(g) + H* → GeH₃* + SiH₄(g)", "r²SCAN+rVV10": 1.2, "CCSD(T) on a cluster": 1.17, "HSE06-D3(BJ)": 1.07, "rev-vdW-DF2": 1.05, "RPBE": 1.85, "ωB97M-V on a cluster": 1.12}, {"member": "GeH₃SiH₃(g) + H* → SiH₃* + GeH₄(g)", "r²SCAN+rVV10": 1.63, "CCSD(T) on a cluster": 1.71, "HSE06-D3(BJ)": 1.49, "rev-vdW-DF2": 1.45, "RPBE": 1.99, "ωB97M-V on a cluster": 1.63}, {"member": "SiH₃CH₃(g) + H* → SiH₂CH₃* + H₂(g)", "note": "Its own record lists a doubt.", "r²SCAN+rVV10": 1.82, "CCSD(T) on a cluster": 2.08, "HSE06-D3(BJ)": 1.7, "rev-vdW-DF2": 1.57, "RPBE": 2.15, "ωB97M-V on a cluster": 1.98}, {"member": "Si₂Cl₆(g) + H* → SiCl₃* + SiHCl₃(g)", "note": "Its own record lists a doubt.", "r²SCAN+rVV10": 1.84, "HSE06-D3(BJ)": 1.68, "rev-vdW-DF2": 1.61, "RPBE": 3.01, "ωB97M-V on a cluster": 2.12}], "agreement": {"margin": 0.03, "all methods but CCSD(T) on a cluster and RPBE and ωB97M-V on a cluster": {"on_each_member's_sign": {"agree": 5, "disagree": 0}, "on_each_pair's_order": {"agree": 9, "disagree": 0, "too_close_to_tell": 1}}, "all methods": {"on_each_member's_sign": {"agree": 5, "disagree": 0}, "on_each_pair's_order": {"agree": 9, "disagree": 0, "too_close_to_tell": 1}}, "HSE06-D3(BJ) against r²SCAN+rVV10": {"on_each_member's_sign": {"agree": 5, "disagree": 0}, "on_each_pair's_order": {"agree": 9, "disagree": 0, "too_close_to_tell": 1}, "mean_difference": -0.112, "mean_absolute_difference_as_percent_of_the_mean_size": 8.2, "mean_absolute_difference_in_changes_between_members_as_percent_of_their_mean_size": 9.0}, "rev-vdW-DF2 against r²SCAN+rVV10": {"on_each_member's_sign": {"agree": 5, "disagree": 0}, "on_each_pair's_order": {"agree": 9, "disagree": 0, "too_close_to_tell": 1}, "mean_difference": -0.162, "mean_absolute_difference_as_percent_of_the_mean_size": 11.8, "mean_absolute_difference_in_changes_between_members_as_percent_of_their_mean_size": 16.3}, "RPBE against r²SCAN+rVV10": {"on_each_member's_sign": {"agree": 5, "disagree": 0}, "on_each_pair's_order": {"agree": 9, "disagree": 0, "too_close_to_tell": 1}, "mean_difference": 0.678, "mean_absolute_difference_as_percent_of_the_mean_size": 49.4, "mean_absolute_difference_in_changes_between_members_as_percent_of_their_mean_size": 61.8}, "ωB97M-V on a cluster against r²SCAN+rVV10": {"on_each_member's_sign": {"agree": 5, "disagree": 0}, "on_each_pair's_order": {"agree": 9, "disagree": 0, "too_close_to_tell": 1}, "mean_difference": 0.13, "mean_absolute_difference_as_percent_of_the_mean_size": 11.8, "mean_absolute_difference_in_changes_between_members_as_percent_of_their_mean_size": 28.7}, "CCSD(T) on a cluster against r²SCAN+rVV10": {"on_each_member's_sign": {"agree": 4, "disagree": 0}, "on_each_pair's_order": {"agree": 6, "disagree": 0}, "mean_difference": 0.13, "mean_absolute_difference_as_percent_of_the_mean_size": 11.6, "mean_absolute_difference_in_changes_between_members_as_percent_of_their_mean_size": 20.9}}}, {"quantity": "the adsorption energy, in eV", "methods_and_checks": [{"for": ["Ga(CH₃)₃(g) + H* → Ga(CH₃)₂* + CH₄(g)", "GeH₃SiH₃(g) + H* → GeH₃* + SiH₄(g)", "GeH₃SiH₃(g) + H* → SiH₃* + GeH₄(g)", "SiH₃CH₃(g) + H* → SiH₂CH₃* + H₂(g)", "Si₂Cl₆(g) + H* → SiCl₃* + SiHCl₃(g)"], "about": "Plane-wave PAW DFT on slabs in VASP 6.6.1, with no zero-point terms. A learned potential proposed the structures, r²SCAN+rVV10 converged them, and any other method is a single point on those. This sort of step hasn't been checked against measurements. Where 17 of our saddles' energies from the gas were set against experiments, mostly for small molecules on silicon and metals, r²SCAN+rVV10 was off by 0.38 eV on average (70% of their mean size), and too low in 16. On the same structures the error was 0.30 eV (55%) in rev-vdW-DF2, 0.28 eV (51%) in RPBE. These checks, and any counts of repeated searches, are from calculations in our DFT code, another code. On our DFT code's structures for 81 cases, VASP's barriers and energies differed from that code's by a mean 0.016 eV in r²SCAN+rVV10 (1.4% of their mean size), by 0.009 eV or less in HSE06-D3(BJ) and RPBE (under 1%), and by 0.031 eV in rev-vdW-DF2 (3%). In the 38 quickest of 64 cases that were repeated whole, r²SCAN+rVV10's values differed by a median 0.013 eV (1%). But three of those searches ended with another path or site, and had values up to fourfold, or 1.5 eV, apart. RPBE has no dispersion term, so can put a state that dispersion binds, as it does a large adsorbed molecule, far too high. The methods' agreement is therefore also counted without it. A value “on a cluster” is a hybrid's on the slab, corrected to the named method on a cluster that is cut from it, and so isn't independent of that hybrid's."}, {"for": ["GeCl₄(g) + H* → GeCl₃* + HCl(g)"], "about": "Plane-wave PAW DFT on slabs in VASP 6.6.1, with no zero-point terms. A learned potential proposed the structures, r²SCAN+rVV10 converged them, and any other method is a single point on those. This sort of step hasn't been checked against measurements. Where 17 of our saddles' energies from the gas were set against experiments, mostly for small molecules on silicon and metals, r²SCAN+rVV10 was off by 0.38 eV on average (70% of their mean size), and too low in 16. On the same structures the error was 0.30 eV (55%) in rev-vdW-DF2, 0.28 eV (51%) in RPBE. These checks, and any counts of repeated searches, are from calculations in our DFT code, another code. On our DFT code's structures for 81 cases, VASP's barriers and energies differed from that code's by a mean 0.016 eV in r²SCAN+rVV10 (1.4% of their mean size), by 0.009 eV or less in HSE06-D3(BJ) and RPBE (under 1%), and by 0.031 eV in rev-vdW-DF2 (3%). In the 38 quickest of 64 cases that were repeated whole, r²SCAN+rVV10's values differed by a median 0.013 eV (1%). But three of those searches ended with another path or site, and had values up to fourfold, or 1.5 eV, apart. RPBE has no dispersion term, so can put a state that dispersion binds, as it does a large adsorbed molecule, far too high. The methods' agreement is therefore also counted without it."}], "members": [{"member": "Ga(CH₃)₃(g) + H* → Ga(CH₃)₂* + CH₄(g)", "r²SCAN+rVV10": -0.46, "CCSD(T) on a cluster": -0.51, "HSE06-D3(BJ)": -0.54, "rev-vdW-DF2": -0.44, "RPBE": 0.27, "ωB97M-V on a cluster": -0.48}, {"member": "GeCl₄(g) + H* → GeCl₃* + HCl(g)", "r²SCAN+rVV10": -0.34, "HSE06-D3(BJ)": -0.47, "rev-vdW-DF2": -0.34, "RPBE": 0.29}, {"member": "GeH₃SiH₃(g) + H* → GeH₃* + SiH₄(g)", "r²SCAN+rVV10": -0.35, "CCSD(T) on a cluster": -0.49, "HSE06-D3(BJ)": -0.53, "rev-vdW-DF2": -0.37, "RPBE": 0.38, "ωB97M-V on a cluster": -0.5}, {"member": "GeH₃SiH₃(g) + H* → SiH₃* + GeH₄(g)", "r²SCAN+rVV10": -0.36, "CCSD(T) on a cluster": -0.51, "HSE06-D3(BJ)": -0.54, "rev-vdW-DF2": -0.38, "RPBE": 0.38, "ωB97M-V on a cluster": -0.5}, {"member": "SiH₃CH₃(g) + H* → SiH₂CH₃* + H₂(g)", "note": "Its own record lists a doubt.", "r²SCAN+rVV10": -0.25, "CCSD(T) on a cluster": -0.32, "HSE06-D3(BJ)": -0.35, "rev-vdW-DF2": -0.26, "RPBE": 0.21, "ωB97M-V on a cluster": -0.33}, {"member": "Si₂Cl₆(g) + H* → SiCl₃* + SiHCl₃(g)", "note": "Its own record lists a doubt.", "r²SCAN+rVV10": -0.48, "HSE06-D3(BJ)": -0.68, "rev-vdW-DF2": -0.49, "RPBE": 0.59, "ωB97M-V on a cluster": -0.65}], "agreement": {"margin": 0.03, "all methods but CCSD(T) on a cluster and RPBE and ωB97M-V on a cluster": {"on_each_member's_sign": {"agree": 6, "disagree": 0}, "on_each_pair's_order": {"agree": 9, "disagree": 0, "too_close_to_tell": 6}}, "all methods": {"on_each_member's_sign": {"agree": 0, "disagree": 6}, "on_each_pair's_order": {"agree": 0, "disagree": 11, "too_close_to_tell": 4}}, "HSE06-D3(BJ) against r²SCAN+rVV10": {"on_each_member's_sign": {"agree": 6, "disagree": 0}, "on_each_pair's_order": {"agree": 9, "disagree": 0, "too_close_to_tell": 6}, "mean_difference": -0.145, "mean_absolute_difference_as_percent_of_the_mean_size": 38.8, "mean_absolute_difference_in_changes_between_members_as_percent_of_their_mean_size": 58.6}, "rev-vdW-DF2 against r²SCAN+rVV10": {"on_each_member's_sign": {"agree": 6, "disagree": 0}, "on_each_pair's_order": {"agree": 11, "disagree": 0, "too_close_to_tell": 4}, "mean_difference": -0.00667, "mean_absolute_difference_as_percent_of_the_mean_size": 3.6, "mean_absolute_difference_in_changes_between_members_as_percent_of_their_mean_size": 17.1}, "RPBE against r²SCAN+rVV10": {"on_each_member's_sign": {"agree": 0, "disagree": 6}, "on_each_pair's_order": {"agree": 2, "disagree": 8, "too_close_to_tell": 5}, "mean_difference": 0.727, "mean_absolute_difference_as_percent_of_the_mean_size": 194.6, "mean_absolute_difference_in_changes_between_members_as_percent_of_their_mean_size": 222.4}, "ωB97M-V on a cluster against r²SCAN+rVV10": {"on_each_member's_sign": {"agree": 5, "disagree": 0}, "on_each_pair's_order": {"agree": 6, "disagree": 0, "too_close_to_tell": 4}, "mean_difference": -0.112, "mean_absolute_difference_as_percent_of_the_mean_size": 29.5, "mean_absolute_difference_in_changes_between_members_as_percent_of_their_mean_size": 64.9}, "CCSD(T) on a cluster against r²SCAN+rVV10": {"on_each_member's_sign": {"agree": 4, "disagree": 0}, "on_each_pair's_order": {"agree": 3, "disagree": 0, "too_close_to_tell": 3}, "mean_difference": -0.103, "mean_absolute_difference_as_percent_of_the_mean_size": 28.9, "mean_absolute_difference_in_changes_between_members_as_percent_of_their_mean_size": 57.8}}}, {"quantity": "the reaction energy, in eV", "methods_and_checks": [{"for": ["Ga(CH₃)₃(g) + H* → Ga(CH₃)₂* + CH₄(g)", "GeH₃SiH₃(g) + H* → GeH₃* + SiH₄(g)", "GeH₃SiH₃(g) + H* → SiH₃* + GeH₄(g)", "SiH₃CH₃(g) + H* → SiH₂CH₃* + H₂(g)", "Si₂Cl₆(g) + H* → SiCl₃* + SiHCl₃(g)"], "about": "Plane-wave PAW DFT on slabs in VASP 6.6.1, with no zero-point terms. A learned potential proposed the structures, r²SCAN+rVV10 converged them, and any other method is a single point on those. This sort of step hasn't been checked against measurements. Where 17 of our saddles' energies from the gas were set against experiments, mostly for small molecules on silicon and metals, r²SCAN+rVV10 was off by 0.38 eV on average (70% of their mean size), and too low in 16. On the same structures the error was 0.30 eV (55%) in rev-vdW-DF2, 0.28 eV (51%) in RPBE. These checks, and any counts of repeated searches, are from calculations in our DFT code, another code. On our DFT code's structures for 81 cases, VASP's barriers and energies differed from that code's by a mean 0.016 eV in r²SCAN+rVV10 (1.4% of their mean size), by 0.009 eV or less in HSE06-D3(BJ) and RPBE (under 1%), and by 0.031 eV in rev-vdW-DF2 (3%). In the 38 quickest of 64 cases that were repeated whole, r²SCAN+rVV10's values differed by a median 0.013 eV (1%). But three of those searches ended with another path or site, and had values up to fourfold, or 1.5 eV, apart. RPBE has no dispersion term, so can put a state that dispersion binds, as it does a large adsorbed molecule, far too high. The methods' agreement is therefore also counted without it. A value “on a cluster” is a hybrid's on the slab, corrected to the named method on a cluster that is cut from it, and so isn't independent of that hybrid's."}, {"for": ["GeCl₄(g) + H* → GeCl₃* + HCl(g)"], "about": "Plane-wave PAW DFT on slabs in VASP 6.6.1, with no zero-point terms. A learned potential proposed the structures, r²SCAN+rVV10 converged them, and any other method is a single point on those. This sort of step hasn't been checked against measurements. Where 17 of our saddles' energies from the gas were set against experiments, mostly for small molecules on silicon and metals, r²SCAN+rVV10 was off by 0.38 eV on average (70% of their mean size), and too low in 16. On the same structures the error was 0.30 eV (55%) in rev-vdW-DF2, 0.28 eV (51%) in RPBE. These checks, and any counts of repeated searches, are from calculations in our DFT code, another code. On our DFT code's structures for 81 cases, VASP's barriers and energies differed from that code's by a mean 0.016 eV in r²SCAN+rVV10 (1.4% of their mean size), by 0.009 eV or less in HSE06-D3(BJ) and RPBE (under 1%), and by 0.031 eV in rev-vdW-DF2 (3%). In the 38 quickest of 64 cases that were repeated whole, r²SCAN+rVV10's values differed by a median 0.013 eV (1%). But three of those searches ended with another path or site, and had values up to fourfold, or 1.5 eV, apart. RPBE has no dispersion term, so can put a state that dispersion binds, as it does a large adsorbed molecule, far too high. The methods' agreement is therefore also counted without it."}], "members": [{"member": "Ga(CH₃)₃(g) + H* → Ga(CH₃)₂* + CH₄(g)", "r²SCAN+rVV10": -1.14, "CCSD(T) on a cluster": -1.19, "HSE06-D3(BJ)": -1.25, "rev-vdW-DF2": -1.15, "RPBE": -0.81, "ωB97M-V on a cluster": -1.14}, {"member": "GeCl₄(g) + H* → GeCl₃* + HCl(g)", "r²SCAN+rVV10": -0.44, "HSE06-D3(BJ)": -0.66, "rev-vdW-DF2": -0.54, "RPBE": 0.07}, {"member": "GeH₃SiH₃(g) + H* → GeH₃* + SiH₄(g)", "r²SCAN+rVV10": -0.42, "CCSD(T) on a cluster": -0.54, "HSE06-D3(BJ)": -0.5, "rev-vdW-DF2": -0.44, "RPBE": -0.23, "ωB97M-V on a cluster": -0.51}, {"member": "GeH₃SiH₃(g) + H* → SiH₃* + GeH₄(g)", "r²SCAN+rVV10": -0.27, "CCSD(T) on a cluster": -0.37, "HSE06-D3(BJ)": -0.37, "rev-vdW-DF2": -0.31, "RPBE": -0.1, "ωB97M-V on a cluster": -0.34}, {"member": "SiH₃CH₃(g) + H* → SiH₂CH₃* + H₂(g)", "note": "Its own record lists a doubt.", "r²SCAN+rVV10": -0.34, "CCSD(T) on a cluster": -0.35, "HSE06-D3(BJ)": -0.44, "rev-vdW-DF2": -0.4, "RPBE": -0.04, "ωB97M-V on a cluster": -0.31}, {"member": "Si₂Cl₆(g) + H* → SiCl₃* + SiHCl₃(g)", "note": "Its own record lists a doubt.", "r²SCAN+rVV10": -0.64, "HSE06-D3(BJ)": -0.79, "rev-vdW-DF2": -0.65, "RPBE": -0.14, "ωB97M-V on a cluster": -0.83}], "agreement": {"margin": 0.03, "all methods but CCSD(T) on a cluster and RPBE and ωB97M-V on a cluster": {"on_each_member's_sign": {"agree": 6, "disagree": 0}, "on_each_pair's_order": {"agree": 14, "disagree": 0, "too_close_to_tell": 1}}, "all methods": {"on_each_member's_sign": {"agree": 5, "disagree": 1}, "on_each_pair's_order": {"agree": 10, "disagree": 5}}, "HSE06-D3(BJ) against r²SCAN+rVV10": {"on_each_member's_sign": {"agree": 6, "disagree": 0}, "on_each_pair's_order": {"agree": 14, "disagree": 0, "too_close_to_tell": 1}, "mean_difference": -0.127, "mean_absolute_difference_as_percent_of_the_mean_size": 23.4, "mean_absolute_difference_in_changes_between_members_as_percent_of_their_mean_size": 16.3}, "rev-vdW-DF2 against r²SCAN+rVV10": {"on_each_member's_sign": {"agree": 6, "disagree": 0}, "on_each_pair's_order": {"agree": 14, "disagree": 0, "too_close_to_tell": 1}, "mean_difference": -0.04, "mean_absolute_difference_as_percent_of_the_mean_size": 7.4, "mean_absolute_difference_in_changes_between_members_as_percent_of_their_mean_size": 11.8}, "RPBE against r²SCAN+rVV10": {"on_each_member's_sign": {"agree": 5, "disagree": 1}, "on_each_pair's_order": {"agree": 10, "disagree": 4, "too_close_to_tell": 1}, "mean_difference": 0.333, "mean_absolute_difference_as_percent_of_the_mean_size": 61.5, "mean_absolute_difference_in_changes_between_members_as_percent_of_their_mean_size": 50.5}, "ωB97M-V on a cluster against r²SCAN+rVV10": {"on_each_member's_sign": {"agree": 5, "disagree": 0}, "on_each_pair's_order": {"agree": 9, "disagree": 0, "too_close_to_tell": 1}, "mean_difference": -0.064, "mean_absolute_difference_as_percent_of_the_mean_size": 13.5, "mean_absolute_difference_in_changes_between_members_as_percent_of_their_mean_size": 26.0}, "CCSD(T) on a cluster against r²SCAN+rVV10": {"on_each_member's_sign": {"agree": 4, "disagree": 0}, "on_each_pair's_order": {"agree": 5, "disagree": 0, "too_close_to_tell": 1}, "mean_difference": -0.07, "mean_absolute_difference_as_percent_of_the_mean_size": 12.9, "mean_absolute_difference_in_changes_between_members_as_percent_of_their_mean_size": 14.1}}}]}